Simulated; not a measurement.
{"formula": "SrCuBi2", "space_group": "I4/mmm", "property": "plasma frequency and Fermi velocity", "method": {"name": "r²SCAN+rVV10", "program": "The DFT code and BoltzTraP2 26.3.1", "known_error": "In our tests on 28 metals, its plasma frequencies missed the measured ones by 13% in the median and were mostly too high, most of all in the magnets Fe and FeSn, at 1.7 and 2.6 times the measured."}, "caution": "Some of these results are doubtful; see the notes after them.", "values": {"plasma_frequency_eV": null, "rms_fermi_velocity_1e5_m_per_s": null, "resistivity_times_mean_free_path_1e-16_ohm_m2": null}, "structure": {"cell": {"a": 4.58, "c": 21.053}, "sites": [["Sr", "4e", 0, 0, 0.1302], ["Cu", "4d", 0, 0.5, 0.25], ["Bi", "4c", 0, 0.5, 0], ["Bi", "4e", 0, 0, 0.3187]], "relaxed_in": "r²SCAN+rVV10", "starting_structure": "a calculated one from the Open Quantum Materials Database"}, "ground_state": {"method": "r²SCAN+rVV10", "program": "dft", "energy_above_hull_meV_per_atom": 91, "magnetic_order": "none"}, "notes_on_the_results": {"notes": ["The sums over the Fermi surface are at 300 K, without spin–orbit coupling. The plasma frequency is Drude's, unscreened. All electrons are taken to have one mean free path λ, which isn't calculated. Correlations that make electrons heavier are left out. The figures below failed a check, so they are only a guide, and aren't given as values.", "The plasma frequency is 5.31 eV in the ab plane and 2.39 along c, with a root mean square of 4.55. The root-mean-square velocity is 6.57 × 10⁵ m/s. On their own k-mesh, these sums have 0.51 states per eV and atom at the Fermi level.", "The resistivity times λ is 13.0 × 10⁻¹⁶ Ω m² in the ab plane and 49.9 along c, with a harmonic mean of 17.3.", "These figures aren't quite converged: between the two densest k-meshes that were used, the lowest, the middle and the highest plasma frequency differ by 0.00, 0.25 and 0.25 eV, and their root mean square by 4%.", "These figures fail our check of the slopes at some points, where the interpolated ones are about 15% too shallow."]}, "run_times": {"this_property": ["r²SCAN+rVV10 single point with band energies (8 atoms, 243 k-points, bands at 46 k-points): 30 s on 4 vCPUs (Intel Xeon).", "r²SCAN+rVV10 single point with band energies, 20 runs (8 atoms, 243 k-points): from 11 s (bands at 108 k-points) to 67 s (bands at 1,722 k-points) on 16 vCPUs, summing to 11 min.", "BoltzTraP2, band interpolation and Boltzmann transport, 5 runs (8 atoms): from 4 s (5 bands, 46 irreducible k-points) to 14 s (6 bands, 1,425 irreducible k-points) on 4 vCPUs (AMD EPYC), summing to 32 s.", "BoltzTraP2, band interpolation and Boltzmann transport, 2 runs (8 atoms, 6 bands): 94 s (4,350 irreducible k-points) and 12 min (12,054 irreducible k-points) on 32 vCPUs (Intel Xeon).", "Together these used 10 vCPU-hours."]}}